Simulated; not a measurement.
{"formula": "Hf2ON2", "space_group": "P1", "property": "refractive index and optical absorption", "method": {"name": "r²SCAN by independent particles, moved to HSE06's gap, without excitons, local fields, phonons or spin–orbit coupling", "program": "dft", "known_error": "In our tests on 54 crystals with direct gaps over 1.2 eV, it missed the refractive index measured below the gap by 3% on average, while Abbe numbers were about a quarter too high, and absorption near the edge was often only half the measured."}, "notes": ["The onsets share the error of HSE06's gap. In our tests on 150 semiconductors to which it gave 1 to 4 eV, HSE06 missed the measured gap by 0.3 eV on average, and was up to about 1 eV too narrow in ionic ones.", "The remaining notes are on the crystal's structure and ground state.", "The gap in r²SCAN is typically 20 to 30% too narrow, by our tests."], "caution": "The crystal's structure or ground state is in some doubt; see the notes after the results.", "structure": {"cell": {"a": 8.693, "b": 8.696, "c": 8.709, "alpha": 109.6, "beta": 109.27, "gamma": 109.42}, "sites": [["Hf", "1a", 0, 0, 0], ["Hf", "1a", 0.0063, 0.507, 0.5005], ["Hf", "1a", 0.0422, 0.7741, 0.3105], ["Hf", "1a", 0.2166, 0.7402, 0.0307], ["Hf", "1a", 0.2457, 0.5287, 0.2712], ["Hf", "1a", 0.2591, 0.0355, 0.7855], ["Hf", "1a", 0.2998, 0.3186, 0.5341], ["Hf", "1a", 0.4644, 0.2854, 0.2512], ["Hf", "1a", 0.4997, 0.5625, 0.058], ["Hf", "1a", 0.5095, 0.061, 0.5612], ["Hf", "1a", 0.5451, 0.7922, 0.8243], ["Hf", "1a", 0.7182, 0.2462, 0.0296], ["Hf", "1a", 0.7448, 0.0226, 0.2746], ["Hf", "1a", 0.7569, 0.5432, 0.782], ["Hf", "1a", 0.803, 0.8299, 0.5496], ["Hf", "1a", 0.9723, 0.2832, 0.746], ["O", "1a", 0.0313, 0.2581, 0.5185], ["O", "1a", 0.2389, 0.0724, 0.5471], ["O", "1a", 0.2709, 0.9996, 0.0224], ["O", "1a", 0.2834, 0.5749, 0.5563], ["O", "1a", 0.5324, 0.5703, 0.3312], ["O", "1a", 0.7261, 0.2728, 0.3005], ["O", "1a", 0.7728, 0.3066, 0.8329], ["O", "1a", 0.787, 0.7941, 0.2708], ["N", "1a", 0.0195, 0.7623, 0.554], ["N", "1a", 0.0344, 0.0818, 0.7986], ["N", "1a", 0.2169, 0.265, 0.2518], ["N", "1a", 0.2237, 0.4866, 0.0122], ["N", "1a", 0.2989, 0.8057, 0.3202], ["N", "1a", 0.4806, 0.9857, 0.7644], ["N", "1a", 0.4842, 0.813, 0.0503], ["N", "1a", 0.4979, 0.3056, 0.0179], ["N", "1a", 0.5123, 0.5193, 0.8142], ["N", "1a", 0.5303, 0.29, 0.5092], ["N", "1a", 0.7164, 0.0261, 0.5121], ["N", "1a", 0.7397, 0.758, 0.7324], ["N", "1a", 0.8013, 0.0466, 0.0601], ["N", "1a", 0.9804, 0.7739, 0.0561], ["N", "1a", 0.9816, 0.495, 0.2333], ["N", "1a", 0.9936, 0.5401, 0.7462]], "relaxed_in": "r²SCAN", "starting_structure": "a calculated one from the Materials Project"}, "values": {"refractive_index_at_long_wavelengths": 2.48, "electronic_permittivity": 6.17, "refractive_index_at_589_nm": 2.58, "refractive_index_at_589_nm_by_polarisation": {"at 51° from a": 2.57, "at 34° from b": 2.58, "at 39° from c": 2.6}, "birefringence_at_long_wavelengths": 0.029, "birefringence_at_589_nm": 0.032, "abbe_number": 20, "onset_of_direct_absorption_at_1_per_μm_eV": 3.79, "onset_above_band_gap_eV": 0.64, "onset_of_direct_absorption_at_10_per_μm_eV": 4.19, "direct_absorption_at_589_nm_per_μm": 0, "efficiency_of_an_ideal_solar_cell_0.5_μm_thick_by_direct_absorption_percent": 0.9}, "ground_state": {"method": "r²SCAN", "program": "dft", "energy_above_hull_meV_per_atom": 6, "magnetic_order": "none"}, "notes_on_the_results": {"notes": ["Every transition is moved up by 0.74 eV, which makes the least direct gap 3.19 eV, as in HSE06. The band gap in HSE06 is 3.16 eV, and without phonons nothing is absorbed between the two.", "The transition across r²SCAN's least direct gap, at Γ, is weak: its Kane energy 2|p|²/m is 0.05 eV, as a mean over polarisations. The first transition at that point whose mean Kane energy is 1 eV or more lies 0.95 eV higher.", "Direct absorption that is under 1 per μm, but can still matter in a thick piece, begins at the least direct gap of 3.19 eV.", "Some polarisation reaches 1 per μm at 3.63 eV, and at 3.89 eV all of them do, a spread of 0.26 eV. The first polarisation lies at 48° from b and the last at 46° from b, 89° apart.", "Up to 10 eV, the mean ε₂, smoothed by 0.1 eV, has peaks of 7.5 at 5.3 eV and 6.9 at 7.5 eV.", "Sunlight (AM1.5G) offers 1.2 mA/cm² above the band gap of 3.16 eV, of which a film 500 nm thick on a mirror, with no reflection at its front, absorbs 0.3. With only the radiative loss of a perfect absorber with that gap, a film's efficiency would be 0.9%.", "The remaining notes are on the crystal's structure and ground state.", "The crystal lies 6 meV per atom above another structure of this formula, one from the Materials Project in space group P1 too but with its atoms arranged differently."]}, "run_times": {"this_property": ["HSE06 single point with band energies (40 atoms, 3×3×3 k-mesh, bands at 7 k-points): 2.3 min on 32 vCPUs (Intel Xeon).", "r²SCAN single point with independent-particle optics (40 atoms, 48 k-points, 464 bands, k·p interpolation between the k-points): 3.5 min on 16 vCPUs (Intel Xeon).", "r²SCAN single point with independent-particle optics (40 atoms, 48 k-points, 1 k-point for the optics, 135 empty bands): 2.8 min on 16 vCPUs (Intel Xeon).", "Together these used 2.9 vCPU-hours."]}}